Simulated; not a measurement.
{"formula": "KNa4GaO4", "space_group": "Pbca", "property": "electric field gradients and quadrupole couplings", "method": {"name": "r²SCAN", "program": "dft", "known_error": "In our tests on 74 crystals, 83 quadrupole couplings of various elements lay typically 10% from the measured ones, and within 25% four times in five, though small ones can be far off."}, "notes": ["The gradients are for atoms at rest. Vzz is the tensor's principal value of largest size. A coupling is the size of eQVzz/h, for the isotope's tabulated quadrupole moment Q (Stone, IAEA, INDC(NDS)-0833, 2021). A site's number counts its element's sites in the structure's order.", "The remaining notes are on the crystal's structure and ground state.", "The gap in r²SCAN is typically 20 to 30% too narrow, by our tests."], "caution": "Some of these results are doubtful; see the notes after them.", "values": {"sites": {"K": {"Vzz_1e21_V_per_m2": -3.35, "asymmetry": 0.96, "isotope": "39K", "quadrupole_coupling_size_MHz": 4.89, "highest_NQR_line_MHz": 2.8}, "Na1": {"Vzz_1e21_V_per_m2": 2.18, "asymmetry": 0.97, "isotope": "23Na", "quadrupole_coupling_size_MHz": 5.48, "highest_NQR_line_MHz": 3.14}, "Na2": {"Vzz_1e21_V_per_m2": 1.91, "asymmetry": 0.13, "isotope": "23Na", "quadrupole_coupling_size_MHz": 4.79, "highest_NQR_line_MHz": 2.4}, "Na3": {"Vzz_1e21_V_per_m2": 1.65, "asymmetry": 0.21, "isotope": "23Na", "quadrupole_coupling_size_MHz": 4.14, "highest_NQR_line_MHz": 2.09}, "Na4": {"Vzz_1e21_V_per_m2": 1.45, "asymmetry": 0.49, "isotope": "23Na", "quadrupole_coupling_size_MHz": 3.65, "highest_NQR_line_MHz": 1.9}, "Ga": {"Vzz_1e21_V_per_m2": -1.6, "asymmetry": 0.32, "Vzz_axis": "at 32° to its shortest bond (to O)", "isotope": "69Ga", "quadrupole_coupling_size_MHz": 6.62, "highest_NQR_line_MHz": 3.37}, "O1": {"Vzz_1e21_V_per_m2": 5.62, "asymmetry": 0.27, "isotope": "17O", "quadrupole_coupling_size_MHz": 3.48, "highest_NQR_line_MHz": 1.03}, "O2": {"Vzz_1e21_V_per_m2": 5.64, "asymmetry": 0.1, "isotope": "17O", "quadrupole_coupling_size_MHz": 3.49, "highest_NQR_line_MHz": 1.05}, "O3": {"Vzz_1e21_V_per_m2": 5.78, "asymmetry": 0.12, "isotope": "17O", "quadrupole_coupling_size_MHz": 3.58, "highest_NQR_line_MHz": 1.07}, "O4": {"Vzz_1e21_V_per_m2": 5.61, "asymmetry": 0.16, "isotope": "17O", "quadrupole_coupling_size_MHz": 3.47, "highest_NQR_line_MHz": 1.04}}}, "structure": {"cell": {"a": 5.936, "b": 18.667, "c": 10.432}, "sites": [["K", "8c", 0.0902, 0.0036, 0.1559], ["Na", "8c", 0.0674, 0.7484, 0.0744], ["Na", "8c", 0.0774, 0.6778, 0.3249], ["Na", "8c", 0.0964, 0.0668, 0.4436], ["Na", "8c", 0.1084, 0.1444, 0.6959], ["Ga", "8c", 0.2018, 0.1285, 0.9628], ["O", "8c", 0.1113, 0.6253, 0.5366], ["O", "8c", 0.1634, 0.5496, 0.8853], ["O", "8c", 0.201, 0.636, 0.1335], ["O", "8c", 0.2084, 0.7098, 0.8706]], "relaxed_in": "r²SCAN", "starting_structure": "a calculated one from the Materials Project"}, "ground_state": {"method": "r²SCAN", "program": "dft", "energy_above_hull_meV_per_atom": 0, "magnetic_order": "none"}, "notes_on_the_results": {"notes": ["By Löwdin's projections, Ga's p orbital along the axis of Vzz holds 0.51 electrons, and the two across it 0.51 each on average. These counts move charge from anions to cations, so they compare only between sites with like neighbours, and to about 0.03 electron. In our tests an imbalance of under 0.2 electron followed the gradient poorly.", "Where the asymmetry is near 1, Vzz's sign and axis say little."]}, "run_times": {"this_property": ["r²SCAN single point with electric field gradients (80 atoms, 36 k-points): 36 s on 16 vCPUs (Intel Xeon).", "r²SCAN single point (80 atoms, 36 k-points): 2.2 min on 16 vCPUs (Intel Xeon).", "Together these used 45 vCPU-minutes."]}}